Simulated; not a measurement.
{"formula": "SrZr2Pt2", "space_group": "I4/mmm", "property": "relaxed structure and formation energy", "method": {"name": "r²SCAN", "program": "dft", "known_error": "On alloys and other crystals with few anions or none in our tests, it missed measured formation enthalpies by 0.05 eV per atom and volumes by 1.5% on average. Its competing phases and elements may have used any of our builds. Put on one zero, their energies agreed within 0.13 meV per atom in nine of ten, but about one magnetic run in fifty ended in another state."}, "notes": ["A learned potential took the relaxation's first steps, and DFT finished it. No distortion of lower symmetry was looked for, except any that an order of spins or orbitals brings, so the crystal may be unstable against one.", "The values with spin–orbit coupling rest on a further run, with no atom moved. All the others leave it out.", "The hull is built from a list of measured and predicted phases of these elements, in the same method. Most of those were relaxed by a learned potential and then loosely by DFT, which in a few left the potential's cell as it was.", "In our tests the cohesive energies of 22 transition metals missed by 0.4 eV per atom on average, and a compound carries its elements' errors in proportion.", "The states at the Fermi level are averaged over about 0.1 eV.", "Our list of phases has no other structure of this formula, so none was compared."], "values": {"formation_energy_eV_per_atom": -0.899, "energy_above_hull_meV_per_atom": 69, "cohesive_energy_eV_per_atom": 5.81, "band_gap_eV": 0.0, "states_at_fermi_level_per_eV_per_atom": 0.52, "unenhanced_sommerfeld_coefficient_mJ_per_K2_per_mol_of_atoms": 1.22, "density_g_per_cm3": 9.21, "volume_Å3_per_atom": 23.8, "magnetic_order": "none", "formation_energy_with_spin_orbit_eV_per_atom": -0.896, "band_gap_with_spin_orbit_eV": 0.0, "states_at_fermi_level_with_spin_orbit_per_eV_per_atom": 0.52, "dimensions_of_bonding": 3, "is_polar": false, "nearest_neighbours_Å": {"Pt–Pt": 2.69, "Zr–Pt": 2.71, "Sr–Pt": 3.58}, "neighbours": {"Sr": "8 Pt at 3.58 Å and 8 Zr at 3.58 Å", "Zr": "4 Pt at 2.71 Å, 4 Zr at 3.32 Å and 4 Sr at 3.58 Å [distorted cuboctahedron]", "Pt": "1 Pt at 2.69 Å, 4 Zr at 2.71 Å and 4 Sr at 3.58 Å"}, "lowest_mixture_of_other_formulas": [{"formula": "ZrPt", "space_group": "Cmcm", "share_of_atoms": 0.667, "formation_energy_eV_per_atom": -1.207, "structure_is_from": "the Materials Project"}, {"formula": "Sr6Pt", "space_group": "Pnma", "share_of_atoms": 0.233, "formation_energy_eV_per_atom": -0.349, "structure_is_from": "Alexandria"}, {"formula": "Zr2Pt", "space_group": "I4/mcm", "share_of_atoms": 0.1, "formation_energy_eV_per_atom": -0.825, "structure_is_by_analogy": true}], "energy_above_that_mixture_meV_per_atom": 69}, "structure": {"cell": {"a": 4.69, "c": 10.824}, "sites": [["Sr", "2a", 0, 0, 0], ["Zr", "4d", 0, 0.5, 0.25], ["Pt", "4e", 0, 0, 0.3756]], "relaxed_in": "r²SCAN", "before_relaxation": {"source": "a calculated one from the Open Quantum Materials Database", "space_group": "I4/mmm", "cell": {"a": 4.688, "c": 10.926}, "sites": [["Sr", "2a", 0, 0, 0], ["Zr", "4d", 0, 0.5, 0.25], ["Pt", "4e", 0, 0, 0.3756]]}}, "notes_on_the_results": {"notes": ["The formation energy is relative to fcc Sr (ferromagnetic in r²SCAN, unlike the real metal; the moments lower that metal by about 8 meV per Sr atom), ω-Zr (lower in r²SCAN than its usual form) and fcc Pt.", "No lower state came from starting with parallel spins."]}, "run_times": {"relaxation_and_ground_state": ["The learned potential PET-MAD, first guess at the structure, which DFT may not use (5 atoms): 8 s on 4 vCPUs (Intel Xeon).", "r²SCAN single point, 5 runs (5 atoms): from 5 s (75 k-points, spin-polarised) to 22 s (256 k-points, spin-polarised, light settings) on 4 vCPUs, summing to 59 s.", "r²SCAN relaxation (5 atoms, 400 k-points, 6 steps): 10 s on 4 vCPUs (AMD EPYC).", "r²SCAN single point with band energies (5 atoms, 400 k-points, bands at 172 k-points): 19 s on 4 vCPUs (Intel Xeon).", "r²SCAN single point with density of states (5 atoms, 147 k-points, 1,176-point k-mesh for the density of states): 11 s on 4 vCPUs (AMD EPYC).", "r²SCAN+SOC single point with density of states (5 atoms, 147 k-points, 1,176-point k-mesh for the density of states): 9 s on 16 vCPUs (AMD EPYC).", "Together these used 9.5 vCPU-minutes."]}}